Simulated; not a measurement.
{"formula": "CaP4", "space_group": "P2_1/c", "property": "band gap", "method": {"name": "HSE06, without phonons or spin–orbit coupling, but for the values that name the coupling", "program": "dft", "known_error": "In our tests on 150 semiconductors to which it gave 1 to 4 eV, HSE06 missed the measured gap by 0.3 eV on average, and was up to about 1 eV too narrow in ionic ones."}, "notes": ["HSE06's band edges were sought on its k-mesh, at points where the ground state's bands lie at or near their edges, and where its own levels pointed to a narrower gap. So a place that symmetry doesn't fix is usually taken from those bands, and is only rough.", "Coordinates of k are in the reciprocal axes of the conventional cell."], "values": {"band_gap_eV": 1.09, "gap_type": "indirect", "valence_top_at": "zone-boundary point k = (0.5, 0, 0)", "conduction_bottom_at": "near k = (0.11, 0, −0.19)", "least_direct_gap_eV": 1.71, "least_direct_gap_at": "zone-boundary point k = (0.5, 0, 0)", "band_gap_with_spin_orbit_eV": 1.08}, "structure": {"cell": {"a": 5.722, "b": 5.239, "c": 7.814, "beta": 98.23}, "sites": [["Ca", "2a", 0, 0, 0], ["P", "4e", 0.2876, 0.2052, 0.7595], ["P", "4e", 0.4043, 0.5961, 0.1016]], "relaxed_in": "r²SCAN", "starting_structure": "a calculated one from the Alexandria database"}, "ground_state": {"method": "r²SCAN", "program": "dft", "energy_above_hull_meV_per_atom": 12, "band_gap_eV": 0.59, "magnetic_order": "none"}, "notes_on_the_results": {"notes": ["The gap with spin–orbit coupling is HSE06's, less the 0.01 eV that the coupling takes from the gap in r²SCAN on this structure."]}, "run_times": {"this_property": ["HSE06 single point with band energies (10 atoms, 75 k-points, bands at 3 k-points): 17 s on 16 vCPUs (AMD EPYC).", "r²SCAN+SOC single point with band energies (10 atoms, 75 k-points, with a search for the band edges over many further k-points): 10 s on 16 vCPUs (AMD EPYC).", "Together these used 7.2 vCPU-minutes.", "Of these, the runs added for a study of the band edges with spin–orbit coupling (methods run: r²SCAN+SOC) used 2.7 vCPU-minutes.", "A calculation may also rest on runs that weren't added for it."]}}